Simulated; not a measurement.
{"formula": "PrPtSn", "space_group": "P-62m", "property": "relaxed structure and formation energy", "method": {"name": "r²SCAN", "program": "our DFT code", "known_error": "On compounds of trivalent lanthanides with 4f in the core in our tests, it missed measured volumes by 1.5% and five formation enthalpies by 0.1 eV per atom on average. Its competing phases and elements may have used one too. Put on one zero, their energies agreed within 0.13 meV per atom in nine of ten, but about one magnetic run in fifty ended in another state."}, "notes": ["A learned potential took the relaxation's first steps, and DFT finished it. No distortion of lower symmetry was looked for, except any that an order of spins or orbitals brings, so the crystal may be unstable against one.", "The values with spin–orbit coupling rest on a further run, with no atom moved. All the others leave it out. In our tests on six compounds, our DFT code and VASP differed by 0.01 eV per atom on average in the coupling's effect on the formation energy. The coupling's change in the states at the Fermi level is from a coarse mesh of k-points, which in our tests left it up to 0.06 per eV per atom off.", "The hull is built from a list of measured and predicted phases of these elements, in the same method. Most of those were relaxed by a learned potential and then loosely by DFT, which in a few left the potential's cell as it was.", "The states at the Fermi level are averaged over about 0.1 eV.", "A label such as Pt1 counts that element's sites, in the structure's order.", "The formation energy is relative to double hcp Pr, fcc Pt and grey Sn.", "Pr is calculated as trivalent, with its 4f electrons held in the core, so their moment and levels are left out. Its PAW file is pslibrary's, regenerated with an added f projector that was set by agreement with VASP.", "Holding 4f in the core leaves false steps in formation energy from one lanthanide to the next. The energy above the hull mostly cancels these steps. r²SCAN puts grey tin, the reference for Sn, about 0.1 eV per atom too far below white tin, the metal (against the real difference in Mehl et al., arXiv:2010.07168). So a metal's formation energy can be about 0.1 eV too high for each Sn atom, as our fit to measured intermetallics also finds, with a wide scatter. That changes its energy above the hull only where elemental Sn is a competing phase. A frozen 4f shell overstates the lanthanides' contraction. In our r²SCAN tests against measured cells, insulators' volumes were typically 2% too large with Pr or Nd and 1 to 2% too small with Dy to Tm, against 0.5% too large with Y, La or Lu.", "Its values with spin–orbit coupling are our DFT code's without it, plus the changes that VASP finds in r²SCAN, since our DFT code can't add it with our PAW files that hold 4f electrons in the core."], "caution": "Some of these results are doubtful; see the notes after them.", "structure": {"cell": {"a": 7.642, "c": 4.158}, "sites": [["Pr", "3f", 0.4108, 0, 0], ["Pt", "1a", 0, 0, 0], ["Pt", "2d", "1/3", "2/3", 0.5], ["Sn", "3g", 0.7488, 0, 0.5]], "relaxed_in": "r²SCAN", "before_relaxation": {"source": "a calculated one from the Materials Project", "space_group": "P-62m", "cell": {"a": 7.645, "c": 4.158}, "sites": [["Pr", "3f", 0.4105, 0, 0], ["Pt", "1a", 0, 0, 0], ["Pt", "2d", "1/3", "2/3", 0.5], ["Sn", "3g", 0.7484, 0, 0.5]]}}, "values": {"formation_energy_eV_per_atom": -1.119, "energy_above_hull_meV_per_atom": 0, "band_gap_eV": 0.0, "states_at_fermi_level_per_eV_per_atom": 0.29, "unenhanced_sommerfeld_coefficient_mJ_per_K2_per_mol_of_atoms": 0.68, "density_g_per_cm3": 10.77, "volume_Å3_per_atom": 23.37, "magnetic_order_without_4f_moments": "none", "formation_energy_with_spin_orbit_eV_per_atom": -1.102, "band_gap_with_spin_orbit_eV": 0.0, "states_at_fermi_level_with_spin_orbit_per_eV_per_atom": 0.29, "dimensions_of_bonding": 3, "is_polar": false, "nearest_neighbours_Å": {"Pt–Sn": 2.83, "Pr–Pt": 3.11}, "neighbours": {"Pr": "5 Pt (4 at 3.11 and 1 at 3.14 Å) and 6 Sn (2 at 3.32 and 4 at 3.44 Å)", "Pt1": "6 Sn at 2.83 Å and 3 Pr at 3.14 Å", "Pt2": "3 Sn at 2.91 Å and 6 Pr at 3.11 Å", "Sn": "4 Pt (2 at 2.83 and 2 at 2.91 Å), 6 Pr (2 at 3.32 and 4 at 3.44 Å) and 2 Sn at 3.32 Å"}, "shortest_distances_of_other_pairs_Å": {"Pr–Pr": 4.0}, "lowest_mixture_of_other_formulas": [{"formula": "Pr2Pt2Sn", "space_group": "Immm", "share_of_atoms": 0.5, "formation_energy_eV_per_atom": -1.103, "structure_is_by_analogy": true}, {"formula": "Pr3Pt4Sn6", "space_group": "Pnma", "share_of_atoms": 0.433, "formation_energy_eV_per_atom": -0.943, "structure_is_from": "OQMD"}, {"formula": "PrSn", "space_group": "Cmcm", "share_of_atoms": 0.067, "formation_energy_eV_per_atom": -0.905, "structure_is_by_analogy": true}], "energy_above_that_mixture_meV_per_atom": -99}, "notes_on_the_results": {"notes": ["Another structure of this formula, one from the Materials Project in space group Pnma, lies 4 meV per atom below the crystal, which counts as a tie, and has nearly the same volume.", "The relaxed crystal is itself among the listed phases, one from the Materials Project, and the Materials Project or the COD lists a sample in its space group.", "No lower state came from starting with parallel spins."]}, "run_times": {"relaxation_and_ground_state": ["The learned potential PET-OMat, first guess at the structure, which DFT may not use (9 atoms): 8 s on 4 vCPUs (AMD EPYC).", "Our DFT code, r²SCAN single point, 5 runs (9 atoms): from 11 s (225 k-points, light settings) to 24 s (588 k-points) on 4 vCPUs (AMD EPYC), summing to 87 s.", "Our DFT code, r²SCAN relaxation (9 atoms, 225 k-points, 5 steps): 23 s on 4 vCPUs (AMD EPYC).", "Our DFT code, r²SCAN single point with band energies (9 atoms, 250 k-points, bands at 120 k-points): 13 s on 16 vCPUs (AMD EPYC)."]}}